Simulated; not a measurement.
{"formula": "RbSiH5", "space_group": "Ima2", "property": "spin–orbit splittings at the band edges", "method": {"name": "r²SCAN with spin–orbit coupling", "program": "dft", "known_error": "In our tests on 11 semiconductors with no atom heavier than tellurium, r²SCAN's split-off energies were typically 5% under the measured ones (in Carrier and Wei, arXiv:cond-mat/0403409), while its gaps are usually too narrow, and its spin splittings have had only one test against measurement (Sakano et al., arXiv:1205.3005)."}, "notes": ["The bands, and so the gap, were made self-consistent with spin–orbit coupling, with no atom moved.", "Coordinates of k are in the reciprocal axes of the conventional cell.", "The remaining notes are on the crystal's structure and ground state.", "The gap in r²SCAN is typically 20 to 30% too narrow, by our tests."], "values": {"r²SCAN_gap_without_the_coupling_eV": 2.74, "r²SCAN_gap_with_the_coupling_eV": 2.74, "valence_top_at": "near k = (0, 0.01, 0.56)", "conduction_bottom_at": "zone-boundary point k = (1, 0, 0)", "valence_spin_splitting_meV": 0, "conduction_spin_splitting_meV": 0, "conduction_spin_splitting_coefficient_α_eV_Å": "under 0.05"}, "structure": {"cell": {"a": 9.576, "b": 7.783, "c": 5.07}, "sites": [["Rb", "4a", 0, 0, 0], ["Si", "4b", 0.25, 0.0985, 0.4921], ["H", "4b", 0.25, 0.2276, 0.2063], ["H", "4b", 0.25, 0.5159, 0.2398], ["H", "4b", 0.25, 0.5536, 0.795], ["H", "8c", 0.0897, 0.1297, 0.4867]], "relaxed_in": "r²SCAN", "starting_structure": "a calculated one from the Alexandria database"}, "ground_state": {"method": "r²SCAN", "program": "dft", "energy_above_hull_meV_per_atom": 38, "magnetic_order": "none"}, "notes_on_the_results": {"notes": ["Without the coupling, neither edge is a threefold level that lies clear of the other bands, so no split-off energy is given.", "Spins at the valence edge: the band's two branches lie within 1 meV of each other. The edge is a valley away from the k-points at which time reversal makes them meet, so it has no linear coefficient.", "Spins at the conduction edge: the band's two branches lie within 1 meV of each other. Near the zone-boundary point k = (1, 0, 0) they have no splitting that is linear in k, or one with a coefficient under 0.05 eV Å."]}, "run_times": {"this_property": ["r²SCAN+SOC single point with band energies (14 atoms, 45 k-points, with a search for the band edges over many further k-points): 11 s on 16 vCPUs (Intel Xeon)."]}}